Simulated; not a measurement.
{"step": "C2H5* → CH3* + CH2*", "face": "NiSi(010)", "about": "Part of a network of reactions for the thermal atomic layer deposition of NiSi on itself. The slab was cut from the crystal at rev-vdW-DF2's lattice (a = 5.156, b = 3.364, c = 5.600 Å), and is 6.7 Å thick, with its lowest 40% of atoms held and Ni and Si outermost. In rev-vdW-DF2 its surface energy is 16% above that of the lowest face that was tried, (111), at chemical potentials midway between those of the film's equilibria with its two neighbouring solids. In rev-vdW-DF2's tests of this slab with Cl, CO and an adatom, a finer k-mesh than the energies' moved an energy of adsorption by up to 0.01 eV (0.9%), a wider cell (where the site was the same) by 0.05 eV (3.9%), and more held layers by 0.03 eV (2.3%), where the percentages are of those energies' mean size. Large adsorbates in the wide cell also shift the top atoms sideways, by up to 0.5 Å, which those tests don't cover. ", "method": "Plane-wave PAW DFT in our DFT code. rev-vdW-DF2 made the structures and vibrations, from starts that learned potentials proposed, and r²SCAN+rVV10, optB88-vdW and RPBE are single points on those structures. optB88-vdW is close kin to rev-vdW-DF2, so their agreement shows little, and RPBE has no dispersion, so it binds large fragments too weakly. A star marks what is adsorbed. Each fragment is alone in its cell on a clean face, where a film that grows is crowded and rough. Energies are electronic, with no zero-point energy unless they say so. The slab is Ni40Si40, with its lowest 32 atoms held, in a cell of 1.16 nm² by 22.5 Å, with a dipole correction. Its k-mesh is 2×2 shifted for structures and 3×3 shifted for energies, which are extrapolated from a Gaussian smearing of 0.2 eV. Each energy had a search for lower electronic states. rev-vdW-DF2's also tested for a magnet, and the other methods have spin only where it found one. Wavenumbers are with the slab held still, so by the reduced mass the stretch of a bond to one of its atoms is too low, by up to about half where that atom is much the lighter. Reactants and products are each at their lowest found, and apart, from runs that aren't among those timed here. Atoms count as bonded within 1.22 times the sum of their covalent radii plus 0.1 Å, and hollows of different stacking aren't told apart.", "search": "The learned potential PET-MAD began 18 scans and 40 guesses with the bonds half made, and refined the lowest, which it also tried at 24 other places. Another learned potential climbed from 32 copies of the lowest tops. DFT tried 3 of the lowest paths, and a lower one may exist. Moves between sites and conformers are taken to be faster than the step. One calculator jumped between all these structures, which is the likely cause of any warning on its trajectory's energy.", "known_errors": ["Against 15 barriers of small molecules on Ru, Rh, Ir and NiAl, derived from measurements (three are those of functionals that match molecular beams, one of them RPBE), the mean absolute error was 0.41 eV (46% of the mean size) in rev-vdW-DF2, 0.50 (55%) in r²SCAN+rVV10, 0.35 (39%) in optB88-vdW and 0.16 (18%) in RPBE. On average rev-vdW-DF2 put the 7 from the gas 0.56 eV (77%) too low, the 5 splittings on the surface 0.29 eV (31%) too low and the 3 recombinations 0.28 eV (22%) too high. In rev-vdW-DF2, 29 differences between them of over 0.2 eV (0.87 on average) were 58% off, and 86% had the right sign. So rev-vdW-DF2 missed our pass mark (0.2 eV and 25%, with differences under 50% off and 85% right in sign). RPBE met it. Trends between faces are barely tested. No measured case had a halogen, a precursor or a large ligand, or was on Mo or a silicide.", "A random 162 steps were searched again on PET-MAD alone, about three times as hard and from another seed. In rev-vdW-DF2 its top was over 0.1 eV lower (about 14% of a typical barrier) in 24, and that much higher in 11. Only 10 of the lower ones were converged saddles that lead to the products, and those were at most 0.5 eV lower.", "As a test of the program alone, VASP made r²SCAN+rVV10 single points on the same structures for 1099 steps of smaller fragments without spin. Its barriers differed from our DFT code's by a mean 0.004 eV (0.6% of their mean size), and by at most 0.03."], "outcome": "The top is a saddle that was converged on DFT's forces, with a negative curvature along its mode. DFT relaxations from its two sides gave the structures before and after it. Those could stop at 0.05 eV/Å, so either may be a shelf and no true minimum.", "top_above_the_reactants_eV": {"rev-vdW-DF2": 2.13, "r²SCAN+rVV10": 2.24, "optB88-vdW": 2.17, "RPBE": 2.23, "range": "0.11 eV, 5% of their mean size (0.11 eV without RPBE)"}, "reaction_energy_eV": {"rev-vdW-DF2": -0.39, "r²SCAN+rVV10": -0.57, "optB88-vdW": -0.39, "RPBE": -0.28, "range": "0.29 eV, 71% of their mean size (0.18 eV without RPBE)", "signs": "agree"}, "rates": {"about": "By transition-state theory, at kT/h over the highest in free energy of the top and the two sides, with no tunnelling, diffusion or count of equivalent paths. Where two fragments meet, a constant is per site, and is to be multiplied by both coverages. The adsorbate's atoms vibrate harmonically on a rigid slab, with imaginary modes and those under 50 cm⁻¹ raised to that, which understates the entropy of what is loosely bound.", "°C": [200, 300, 400], "forward": {"rev-vdW-DF2_zero_point_change_to_the_top_eV": -0.09, "rev-vdW-DF2_prefactor_over_the_top_at_300_°C_per_s": "2.1e+12", "log10_rate_constant_per_s": {"rev-vdW-DF2": [-9.5, -5.6, -2.9], "r²SCAN+rVV10": [-10.6, -6.5, -3.7], "optB88-vdW": [-9.8, -5.9, -3.2], "RPBE": [-10.5, -6.5, -3.6], "range": [1.1, 0.9, 0.8], "range_without_RPBE": [1.1, 0.9, 0.8]}}, "backward": {"rev-vdW-DF2_zero_point_change_to_the_top_eV": 0.0, "rev-vdW-DF2_prefactor_over_the_top_at_300_°C_per_s": "6.4e+12", "log10_rate_constant_per_s": {"rev-vdW-DF2": [-14.1, -9.3, -6.0], "r²SCAN+rVV10": [-17.1, -11.9, -8.2], "optB88-vdW": [-14.4, -9.6, -6.3], "RPBE": [-13.9, -9.2, -5.9], "range": [3.2, 2.7, 2.3], "range_without_RPBE": [3.0, 2.6, 2.2]}}}, "in_rev-vdW-DF2": {"apart": {"C2H5*": "C to 1 Si", "CH2*": "C to 2 Si", "CH3*": "C to 1 Si"}, "along_the_path": {"before": {"eV_against_the_top_on_the_structures_mesh": -2.13, "parting_C1–C4_Å": 1.53, "bonded": "C to 1 Si"}, "top": {"eV_against_the_top_on_the_structures_mesh": 0.0, "parting_C1–C4_Å": 2.1, "bonded": "C to 1 Ni and 1 Si; C to 1 Ni"}, "after": {"eV_against_the_top_on_the_structures_mesh": -0.42, "parting_C1–C4_Å": 2.73, "bonded": "C to 1 Ni and 1 Si; C to 1 Ni"}}, "at_the_top": {"bonds_to_the_slab_Å": {"C1–Si(s)": [1.89], "C1–Ni(s)": [2.08], "C4–Ni(s)": [2.09]}, "own_bonds_Å": {"C1–H2": 1.09, "C1–H3": 1.1, "C4–H5": 1.1, "C4–H6": 1.09, "C4–H7": 1.09}, "bader_charge_e": -0.76, "bader_charges_e": {"C1": -0.76, "H2": 0.05, "H3": 0.04, "C4": -0.16, "H5": 0.02, "H6": 0.02, "H7": 0.03}, "work_function_eV": {"clean": 5.01, "with_it": 4.58}, "d_band_centre_of_the_bonded_atoms_when_clean_eV": -1.77, "largest_move_of_a_slab_atom_Å": 0.4, "wavenumbers_cm-1": "413i 102 149 226 278 353 513 645 709 796 890 1025 1156 1340 1382 1402 2887 2984 3026 3061 3091", "structure_Å": "C1 0.00 0.00 1.66; H2 0.22 0.70 2.47; H3 0.28 -1.02 1.95; C4 -1.97 0.26 2.31; H5 -3.01 0.23 1.91; H6 -1.78 1.27 2.68; H7 -1.86 -0.50 3.08; Si(s) 0.56 0.65 -0.02; Ni(s) -1.57 -0.19 0.31"}}, "run_times": ["a search for a fragment's poses with the learned potential PET-MAD (87 atoms): 153 s on 16 vCPUs (AMD EPYC).", "a search for a step's saddles with the learned potential PET-MAD (87 atoms): 2,195 s on 16 vCPUs (Intel Xeon).", "rev-vdW-DF2 search for a saddle and its ends in our DFT code, with the learned potential PET-MAD choosing the steps (87 atoms): 2,345 s on 16 vCPUs (Intel Xeon).", "rev-vdW-DF2 relaxation of a slab in our DFT code (80 atoms): 40 s on 16 vCPUs (Intel Xeon).", "rev-vdW-DF2 single point on a slab in our DFT code, with a search for lower electronic states, 3 runs (80 to 87 atoms): 25 to 390 s each on 16 vCPUs (AMD EPYC, Intel Xeon).", "r²SCAN+rVV10 single point on a slab in our DFT code, with a search for lower electronic states, 2 runs (80 to 87 atoms): 243 to 415 s each on 16 vCPUs (Intel Xeon).", "optB88-vdW single point on a slab in our DFT code, with a search for lower electronic states, 2 runs (80 to 87 atoms): 48 to 69 s each on 16 vCPUs (AMD EPYC, Intel Xeon).", "RPBE single point on a slab in our DFT code, with a search for lower electronic states, 2 runs (80 to 87 atoms): 28 to 86 s each on 16 vCPUs (AMD EPYC).", "searches for saddles and their ends with a learned potential, and not DFT (87 atoms): 24 s on one shared H100.", "rev-vdW-DF2 force constants of an adsorbate by finite differences in our DFT code, 2 runs (87 atoms): 350 to 601 s each on 16 vCPUs (AMD EPYC)."]}